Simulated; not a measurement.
{"subject": "Segregation of O as an interstitial to the coincidence interface of tetragonal WSi2(110) with Ti-terminated TiN(111)", "series": ["Guests as interstitials at the coincidence interface of tetragonal WSi2(110) with Ti-terminated TiN(111), in which the guest changes", "O as an interstitial at the interfaces of WSi2 (C11b), in which the other material or the faces that meet changes"], "method": "Plane-wave PAW r²SCAN, at a cutoff of 540 eV, with no spin–orbit coupling, zero-point energy or entropy. The periodic cell has 135 sites and one guest for every 0.71 nm² of the interface, 9.0 Å from its images. Its size is fixed, and its second interface, whose atoms are held, is 13.6 Å away across the WSi2. The learned potential PET-MAD proposed forms at the interface from 66 starts. r²SCAN relaxed 6 of those forms, mostly the likeliest to be lowest. The perfect crystal, in a cell of 81 sites, was searched likewise. Throughout, the perfect crystal included, the guest is an added atom. It may prefer another sort of site, which isn't compared here. A guest beside a vacancy wasn't tried, and a large one may lie lower there. Nor was it tried on the sites of the TiN or inside that, where it may lie lower. Relaxations ran to 0.015 eV/Å, looser than the program's default, on 6 k-points with a Gaussian smearing of 0.25 eV. Each energy is a single point on 35 k-points, at a smearing of 0.15 eV, with a search for lower electronic states, extrapolated to no smearing. In those the program solves a few k-points and interpolates to the rest, which isn't its default, and the search's trials take a coarser mesh. The other cells' meshes are about as dense. The other methods are such single points on r²SCAN's lowest structures, scaled to their own volume of WSi2: PBEsol (510 eV, lengths × 0.9988) and RPBE (510 eV, lengths × 1.011). Neighbours are an element's atoms up to 1.25 times as far as its nearest. A segregation energy is a form's energy less that of the guest's lowest form in the perfect crystal, so a negative one means that the interface binds it. The perfect crystal's lowest form was also relaxed in r²SCAN in a cell of 432 sites. That changes its lowest energy by -0.09 eV in r²SCAN, -0.08 eV in PBEsol and -0.08 eV in RPBE, and the segregation energies count from there. Whether the guest would dissolve or precipitate isn't tested.", "known_errors": "In our tests on 6 cases at interfaces, twice the area moved the lowest segregation energy by 0.04 eV on average (8% of the mean size, and at most 0.11 eV), and the change in the work of separation by 0.07 eV on average (8% of the mean size, and at most 0.18 eV). Harder searches on other potentials found a form over 0.05 eV lower, in the bulk or at the interface, in none of 20 random cases, and on the faces in 4 of 20. None of those tests had a compound wire or SiO2. An added guest in a conducting compound has many forms. In MoSi2 and WSi2 a defect's energy can converge slowly with the cell's size. So a weak binding's sign may differ at a lower coverage. ", "lab_check": "Too few measurements could be compared to pass or fail our segregation energies at interfaces. Against the only one, a loosely measured enthalpy at Al's interface with Al₂O₃, r²SCAN bound the guest too weakly, by 57% of the measured size.", "clean_interface": {"method": "r²SCAN", "surface_cells_of_wire_and_partner": [4, 9], "angle_between_their_shortest_lattice_vectors_deg": 0.2, "wire_strain_percent": 0, "partner_principal_strains_percent": [1.2, 0.4], "wire_thickness_A": 13.6, "partner_thickness_A": 9.6, "wire_atoms_in_a_full_layer": 12, "wire_atoms_added_at_the_interface": 0, "wires_outer_layers": [{"atoms": 12, "spacing_from_the_partners_first_layer_A": 2.34}], "pairs_across_the_interface": {"Si-N": {"shortest_A": 3.49}, "Si-Ti": {"shortest_A": 2.46, "within_3.25_A": {"pairs_per_nm2": 19.7, "mean_A": 2.66}}, "W-N": {"shortest_A": 3.62}, "W-Ti": {"shortest_A": 2.55, "within_3.86_A": {"pairs_per_nm2": 26.8, "mean_A": 3.32}}}, "work_of_separation_J_m2": 4.49, "work_of_parting_one_layer_within_the_wire_J_m2": 4.3, "found_by": "learned potentials' searches over translations and the number of the wire's formula units, with the lowest forms relaxed in r²SCAN. The orientation and termination were chosen, and the interface was kept sharp."}, "in_the_perfect_crystal": [{"form": "interstitial", "r²SCAN": {"nearest_site_of_the_clean_cell_A": 1.66, "guest_to_neighbours_A": {"Si": [1.8, 1.8], "W": [2.04, 2.04]}, "guest_Voronoi_volume_A3": 8.8, "largest_move_of_the_host_A": 0.23, "guest_Bader_charge_e": -1.68}}, {"form": "interstitial", "r²SCAN": {"nearest_site_of_the_clean_cell_A": 1.21, "guest_to_neighbours_A": {"Si": [1.59, 1.73], "W": [1.98]}, "guest_Voronoi_volume_A3": 9.4, "largest_move_of_the_host_A": 0.43, "guest_Bader_charge_e": -1.73, "above_the_lowest_eV": 0.15}}], "at_the_interface": [{"form": "interstitial, 0.4 Å from the plane, towards the TiN", "such_places_per_nm2": 1.41, "r²SCAN": {"nearest_site_of_the_clean_cell_A": 1.82, "guest_to_neighbours_A": {"Ti": [1.94, 1.94, 1.97], "W": [2.02], "Si": [2.46, 2.84, 2.85], "N": [2.59, 2.59, 2.59]}, "guest_Voronoi_volume_A3": 9.5, "largest_move_of_the_host_A": 0.15, "guest_Bader_charge_e": -1.29, "segregation_energy_eV": -4.03}}, {"form": "interstitial, 0.2 Å from the plane, towards the TiN", "such_places_per_nm2": 2.82, "r²SCAN": {"nearest_site_of_the_clean_cell_A": 1.59, "guest_to_neighbours_A": {"Si": [1.76], "Ti": [2.04, 2.09, 2.1], "W": [2.22]}, "guest_Voronoi_volume_A3": 9.5, "largest_move_of_the_host_A": 0.17, "guest_Bader_charge_e": -1.57, "segregation_energy_eV": -4.03}}, {"form": "interstitial, 0.4 Å from the plane, towards the TiN", "such_places_per_nm2": 2.82, "r²SCAN": {"nearest_site_of_the_clean_cell_A": 1.8, "guest_to_neighbours_A": {"Ti": [1.95, 1.95, 1.96], "W": [2.03], "Si": [2.5, 2.8, 2.87], "N": [2.57, 2.61, 2.61]}, "guest_Voronoi_volume_A3": 9.5, "largest_move_of_the_host_A": 0.17, "guest_Bader_charge_e": -1.29, "segregation_energy_eV": -3.95}}, {"form": "interstitial, 0.2 Å from the plane, towards the TiN", "such_places_per_nm2": 1.41, "r²SCAN": {"nearest_site_of_the_clean_cell_A": 1.67, "guest_to_neighbours_A": {"Si": [1.77], "Ti": [2.0, 2.07, 2.07], "W": [2.23]}, "guest_Voronoi_volume_A3": 9.4, "largest_move_of_the_host_A": 0.11, "guest_Bader_charge_e": -1.55, "segregation_energy_eV": -3.83}}, {"form": "interstitial, on the plane", "such_places_per_nm2": 2.82, "r²SCAN": {"nearest_site_of_the_clean_cell_A": 1.56, "guest_to_neighbours_A": {"Si": [1.73], "Ti": [2.02, 2.09, 2.1], "W": [2.22]}, "guest_Voronoi_volume_A3": 9.1, "largest_move_of_the_host_A": 0.2, "guest_Bader_charge_e": -1.57, "segregation_energy_eV": -3.71}}, {"form": "interstitial, 0.2 Å from the plane, towards the TiN", "such_places_per_nm2": 1.41, "r²SCAN": {"nearest_site_of_the_clean_cell_A": 1.63, "guest_to_neighbours_A": {"Si": [1.74], "Ti": [1.98, 2.07, 2.07], "W": [2.23], "N": [2.34]}, "guest_Voronoi_volume_A3": 9.0, "largest_move_of_the_host_A": 0.16, "guest_Bader_charge_e": -1.55, "segregation_energy_eV": -3.48}}], "lowest_form": {"segregation_energy_eV": {"r²SCAN": -4.03, "PBEsol": -3.72, "RPBE": -3.59}, "agreement": "The methods agree on the sign. In r²SCAN, PBEsol and RPBE the interface binds the guest. They span 0.44 eV, or 11% of the largest."}, "cohesion": {"method": "The cell is parted between its two materials by 13 Å of vacuum, with a dipole correction, and relaxed. The change in the work of separation is the guest's energy on the faces less that in its lowest form at the interface (Rice and Wang's measure), so a positive one strengthens it and a negative one embrittles it. This is ideal brittle parting, with no plasticity, and it matters only as far as the guest gathers there. r²SCAN relaxed 6 of the potential's forms on the faces. The two materials stay joined at the cell's second interface.", "lab_check": "This sort missed its lab check, of the sign of a guest's effect on adhesion. With the guest in the lowest form that counted on either face, r²SCAN (in some cases r²SCAN+rVV10) had the right sign in 12 of 13 cases where it lowers a measured adhesion, and in 6 of 11 where it raises one (3 of 11 before we found values on oxides' faces unsound, and stopped counting them). With the guest kept on the wire's face those were 9 of 13 and 9 of 11. Most of the measurements are loose, and a bare face can be far more reactive than a real one.", "doubts": ["Some of these results are doubtful; see the notes after them."], "with_the_guest_on_the_face_of_the_wire": {"form": "added, 1.1 Å beyond the outermost plane of the face of WSi2", "r²SCAN": {"guest_to_neighbours_A": {"Si": [1.84, 1.84], "W": [2.08]}, "largest_move_of_the_host_A": 0.22, "guest_Bader_charge_e": -1.56, "change_in_work_function_eV": 0.16, "segregation_energy_eV": -4.88}, "change_in_work_of_separation_eV_per_guest": {"r²SCAN": -0.85, "PBEsol": -0.89, "RPBE": -1.11}, "at_this_coverage": {"r²SCAN": {"J_m2": -0.19, "percent_of_the_clean_work": -4.3}}, "agreement": "The methods agree on the sign. In r²SCAN, PBEsol and RPBE it lowers the work of this parting, which isn't the easiest. They span 0.26 eV, or 23% of the largest."}, "with_the_guest_on_the_face_of_the_other_material": {"form": "added, 1.1 Å beyond the outermost plane of the face of TiN", "r²SCAN": {"guest_to_neighbours_A": {"Ti": [1.97, 1.97, 1.97]}, "largest_move_of_the_host_A": 0.11, "guest_Bader_charge_e": -1.28, "change_in_work_function_eV": 0.04, "segregation_energy_eV": -7.03}, "change_in_work_of_separation_eV_per_guest": {"r²SCAN": -3.0, "PBEsol": -2.88, "RPBE": -3.05}, "at_this_coverage": {"r²SCAN": {"J_m2": -0.68, "percent_of_the_clean_work": -15.1}}, "agreement": "The methods agree on the sign. In r²SCAN, PBEsol and RPBE it lowers the work of separation of the interface. They span 0.17 eV, or 6% of the largest."}, "notes_on_the_results": {"doubts": ["In r²SCAN, PBEsol and RPBE, on the faces, the cell without the guest is magnetic, and the guest can change its moments.", "The clean WSi2 parts more easily within itself, so this isn't where the joint would break, and its own atoms may also gain by staying on the other face."]}}, "structure": {"about": "The lowest form at the interface, relaxed in r²SCAN, in Å, from the guest outwards. The interface is normal to z.", "cell": [[9.029, 0.0, 0.0], [4.46, 7.851, 0.0], [1.113, 0.648, 23.214]], "atoms": "O 0.00 0.00 0.00; Ti 1.58 -0.89 0.71; Ti 0.00 1.81 0.70; Ti -1.59 -0.92 0.71; W 0.85 0.49 -1.76; Si -1.40 -0.82 -1.84; N 0.04 -1.74 1.91; N -1.49 0.90 1.91; N 1.56 0.91 1.87; Si -1.43 1.84 -1.62; Si 0.89 -2.16 -1.62; Ti 0.03 0.02 3.06; Si 0.88 3.04 -1.51; Si 3.08 -0.74 -1.51; Ti -2.96 1.78 0.73; Ti 0.08 -3.45 0.73; Ti 3.06 1.78 0.63; Si -0.26 -0.15 -3.96; N -3.01 -1.75 1.93; Si 3.07 1.78 -1.86; N 3.06 -1.71 1.95; N 0.02 3.51 1.95; W -3.65 0.48 -1.67; W -1.38 -3.42 -1.67; Ti -1.47 -2.61 3.06; Ti -2.99 0.01 3.06; Ti 3.05 0.01 3.09; Ti 1.52 2.64 3.09; Ti -1.50 2.63 3.14; Ti 1.55 -2.60 3.14; Si -3.61 -2.11 -1.53; Si 1.98 1.15 -4.01; N -1.46 -0.85 4.29; W -0.29 2.45 -3.91; W 2.00 -1.47 -3.91; Ti -4.49 -0.89 0.73; Ti -2.99 -3.47 0.73; N 1.56 -0.83 4.32; N 0.05 1.77 4.32; Si -2.55 1.14 -3.89; Si -0.26 -2.79 -3.89; W -2.54 -1.48 -3.93; N 4.54 0.89 1.86; N 3.02 3.51 1.86; N -3.00 1.77 4.33; N 0.06 -3.48 4.33; N 3.04 1.77 4.32; Si 1.95 3.77 -3.88; Si 4.25 -0.17 -3.88; Ti 0.08 -1.72 5.53; Ti -1.46 0.92 5.53; Ti 1.54 0.89 5.57; Ti -4.44 -2.58 3.12; Ti 4.54 2.64 3.07; W 0.84 0.48 -6.19; W 4.24 2.46 -3.92; Si 5.28 3.07 -1.50; N -2.94 -3.49 4.34; N -4.48 -0.83 4.34; Si -1.43 -0.84 -6.19; Ti -2.97 -1.73 5.54; Si -1.42 1.80 -6.16; Si 0.87 -2.13 -6.16; Ti 0.02 3.52 5.62; Ti 3.07 -1.72 5.62; N 0.07 0.04 6.71; Si -4.78 -2.79 -3.85; Si 0.81 3.10 -6.17; Si 3.10 -0.84 -6.17; Ti -5.96 -3.47 0.96; W -5.88 -3.43 -1.62; Si 3.11 1.80 -6.18; W -3.67 0.49 -6.17; W -1.39 -3.44 -6.17; N 6.01 3.50 1.93; Ti 4.56 0.90 5.57; Ti 3.04 3.51 5.57; N -1.44 -2.61 6.72; N -2.98 0.04 6.72; N -1.47 2.64 6.78; N 1.57 -2.58 6.78; N 1.54 2.65 6.79; N 3.06 0.03 6.79; Si -3.65 -2.13 -6.18; Ti -1.45 -0.85 7.68; Ti 0.02 1.75 7.93; Ti 1.53 -0.84 7.93; N -5.96 -3.47 4.38; Si 6.48 3.77 -3.86; Si -0.30 -0.18 -8.44; N -4.44 -2.58 6.78; N 4.54 2.64 6.78; Ti 0.06 -3.45 7.89; Ti -2.97 1.76 7.89; Si 1.94 1.13 -8.44; Si 5.34 3.10 -6.18; Ti 3.04 1.77 8.01; W -0.31 2.44 -8.44; W 1.97 -1.48 -8.44; Si -2.57 1.12 -8.45; Si -0.29 -2.79 -8.45; W -2.54 -1.48 -8.44; Ti 6.04 3.52 5.62; Ti -4.43 -0.85 7.94; Ti -2.92 -3.44 7.94; W -5.90 -3.44 -6.17; Si -4.79 -0.17 -8.44; Si -2.52 -4.09 -8.44; W 4.21 2.44 -8.43; Si -4.79 -2.79 -8.43; Si 0.86 0.50 10.15; W -1.45 -0.84 10.24; Si -1.50 1.80 10.17; Si 0.82 -2.19 10.17; Ti -5.92 -3.45 7.99; W 0.80 0.47 -10.68; W 0.77 3.09 10.30; W 3.06 -0.85 10.30; Si -3.76 0.52 10.15; Si -1.40 -3.53 10.15; Si -1.44 -0.84 -10.76; Si -1.45 1.78 -10.71; Si 0.84 -2.14 -10.71; Si -3.73 -2.17 10.18; Si 3.06 1.78 10.48; Si 0.80 3.10 -10.72; Si 3.09 -0.84 -10.72; Si 3.09 1.79 -10.65; W -3.69 0.47 -10.71; W -1.41 -3.45 -10.71; Si -3.67 -2.14 -10.76; Si -7.02 -4.09 -8.42; W 5.30 3.09 10.32; Si 5.30 3.08 -10.66; Si -5.97 -3.47 10.46; W -5.91 -3.44 -10.68"}, "run_times": ["relaxations with the learned potential PET-MAD, which propose the guest's sites, 3 runs (81 to 135 atoms): 76 to 666 s each on 16 vCPUs (AMD EPYC, Intel Xeon).", "r²SCAN relaxation, 18 runs (81 to 136 atoms): 77 to 500 s each on 8 vCPUs (AMD EPYC, Intel Xeon).", "r²SCAN single point, with a search for lower electronic states, in the DFT code, 5 runs (81 to 82 atoms): 323 to 414 s each on 8 vCPUs (AMD EPYC, Intel Xeon).", "PBEsol stresses of the perfect crystal, for its lattice, in the DFT code (3 atoms): 22 s on 16 vCPUs (AMD EPYC).", "PBEsol single point, with a search for lower electronic states, in the DFT code, 4 runs (81 to 82 atoms): 160 to 275 s each on 8 vCPUs (AMD EPYC, Intel Xeon).", "RPBE stresses of the perfect crystal, for its lattice, in the DFT code (3 atoms): 25 s on 16 vCPUs (AMD EPYC).", "RPBE single point, with a search for lower electronic states, in the DFT code, 4 runs (81 to 82 atoms): 122 to 295 s each on 8 vCPUs (AMD EPYC, Intel Xeon).", "r²SCAN single point, with a search for lower electronic states, in the DFT code, 7 runs (135 to 136 atoms): 506 to 1,112 s each on 16 vCPUs (AMD EPYC, Intel Xeon).", "PBEsol single point, with a search for lower electronic states, in the DFT code, 2 runs (135 to 136 atoms): 311 to 444 s each on 16 vCPUs (AMD EPYC).", "RPBE single point, with a search for lower electronic states, in the DFT code, 2 runs (135 to 136 atoms): 291 to 384 s each on 16 vCPUs (AMD EPYC).", "r²SCAN relaxation, 2 runs (135 atoms): 1,123 to 1,880 s each on 16 vCPUs (AMD EPYC, Intel Xeon).", "r²SCAN relaxation, 6 runs (136 atoms): 32 to 71 s each on one H200.", "r²SCAN single point, with a search for lower electronic states, in the DFT code, 3 runs (135 to 136 atoms): 132 to 141 s each on one H200.", "PBEsol single point, with a search for lower electronic states, in the DFT code, 3 runs (135 to 136 atoms): 61 to 84 s each on one H200.", "RPBE single point, with a search for lower electronic states, in the DFT code, 3 runs (135 to 136 atoms): 66 to 77 s each on one H200.", "r²SCAN relaxation (433 atoms): 20 s on one H100.", "r²SCAN single point, with a search for lower electronic states, in the DFT code, 2 runs (432 to 433 atoms): 66 to 78 s each on one H100.", "PBEsol single point, with a search for lower electronic states, in the DFT code, 2 runs (432 to 433 atoms): 27 to 41 s each on one H100.", "RPBE single point, with a search for lower electronic states, in the DFT code, 2 runs (432 to 433 atoms): 32 to 44 s each on one H100."]}